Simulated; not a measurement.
{"formula": "BaDy2CoO5", "space_group": "Pnma", "property": "effective masses", "method": {"name": "r²SCAN+U without spin–orbit coupling or phonons, as the bare bands' conductivity masses, averaged over each edge's carriers at 300 K", "program": "Our DFT code and BoltzTraP2 26.3.1"}, "notes": ["A carrier's mass is the harmonic mean over directions.", "The distance to the next band is the least at one k-point, among the states within 0.1 eV of the edge.", "The masses are averaged over magnetic domains.", "Real 4f levels, which are left out, can lie within the gap, and then take the place of a band edge.", "The moments are held in their order, which a real crystal may have lost at 300 K. Another order, even of nearly the same energy, can halve or double a heavy mass.", "Values are capped at 50 mₑ. A heavier mass is only rough, and the interpolation's noise can make it far too light.", "These masses can depend strongly on the U, and with the same U two codes differed by a quarter in one of our tests. Real carriers in such a crystal may hop as small polarons, which are left out.", "The remaining notes are on the crystal's structure and ground state.", "Dy is calculated as trivalent, with its 4f electrons held in the core, so their moment and levels are left out. Its PAW file is pslibrary's, regenerated with an added f projector that was set by agreement with VASP.", "In our tests on oxides, the gap in r²SCAN with a U missed measured ones by 0.5 eV on average, and was about as often too wide as too narrow.", "r²SCAN+U can choose the wrong magnetic order, or give one to a crystal that really has none."], "caution": "Some of these results are doubtful; see the notes after them.", "values": {"electron_mass_mₑ": 5.1, "electron_masses_by_direction_mₑ": {"along c": 4.3, "along b": 5.1, "along a": 6.3}, "electron_density_of_states_mass_mₑ": 4.7, "effective_density_of_conduction_states_at_300_K_per_cm3": 2.5e+20, "distance_to_the_next_conduction_band_of_its_spin_eV": 0.0, "hole_mass_mₑ": 38, "hole_masses_by_direction_mₑ": {"along a": 26, "along b": 40, "along c": "over 50"}, "hole_density_of_states_mass_mₑ": 20, "effective_density_of_valence_states_at_300_K_per_cm3": 2.3e+21, "distance_to_the_next_valence_band_of_its_spin_eV": 0.0}, "structure": {"cell": {"a": 12.277, "b": 5.713, "c": 7.062}, "sites": [["Ba", "4c", 0.099, 0.25, 0.0786], ["Dy", "4c", 0.2082, 0.25, 0.6208], ["Dy", "4c", 0.4256, 0.25, 0.9013], ["Co", "4c", 0.3469, 0.25, 0.307], ["O", "4c", 0.3981, 0.25, 0.5756], ["O", "8d", 0.0654, 0.5037, 0.6672], ["O", "8d", 0.2248, 0.0016, 0.3608]], "relaxed_in": "r²SCAN+U (U = 2.3 eV on Co)", "starting_structure": "a calculated one from the Materials Project"}, "ground_state": {"method": "r²SCAN+U", "program": "our DFT code", "energy_above_hull_meV_per_atom": 0, "magnetic_order_without_4f_moments": "antiferromagnetic"}, "notes_on_the_results": {"notes": ["Holes: 25.7 mₑ along a, 40.4 along b and 67 along c, with a harmonic mean of 38.2. Their density-of-states mass, with all bands and valleys, is 20.0 mₑ. At the edge's own wavevector, the next band of its spin lies 0.03 eV lower. Among the states within 0.1 eV of the edge, that vertical distance falls to zero.", "The magnetic cell is twice as large as the crystal's primitive cell. That folds the bands, so the next band can be the same one, brought from another wavevector."], "on_the_method": {"known_error": "We have no test on magnets or on bands as narrow as its electrons' and holes', whose masses depend strongly on the functional and the U, and whose real carriers often hop as small polarons."}}, "run_times": {"this_property": ["Our DFT code, r²SCAN+U single point with band energies, 11 runs (72 atoms, 48 k-points, spin-polarised): from 95 s (bands at 2 k-points) to 6.4 min (bands at 151 k-points) on 16 vCPUs (AMD EPYC), summing to 53 min.", "BoltzTraP2, band interpolation and Boltzmann transport (72 atoms, 40 bands, 307 irreducible k-points): 5 s on 4 vCPUs (AMD EPYC).", "Together these used 14 vCPU-hours."]}}